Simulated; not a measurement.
{"formula": "Ta3N5", "space_group": "Cmcm", "property": "a dopant's or impurity's charge states, levels and formation energy", "of": {"defect": "interstitial Pt"}, "series": ["Guests between the atoms in Ta3N5 (Cmcm)", "Pt between the atoms in different crystals"], "results": {"r²SCAN": {"method": {"name": "r²SCAN supercell at one k-point, searched from several starting structures in PBEsol, corrected for its size, and set against HSE06's band edges, with the energies of the states that are stable or nearly so from a larger supercell of 160 atoms", "program": "VASP 6.6.1 for the supercells and the alignment of the band edges, and our DFT code for the host's permittivities, gap in HSE06 and competing phases, with our own scripts for the search, the relaxations and the size correction", "known_error": "As it's run here, against 10 measured levels of interstitials (all in Si or Ge), this method was 0.08 eV off on average, or 7% of the gap (18% at worst), where guessing mid-gap is 27% off. Any that it didn't find in the gap (2) count as at its edge. That passed our mark. As it's run here, against 33 measured levels of 4d and 5d metals on a site (21 in Si or Ge), this method was 0.18 eV off on average, or 14% of the gap (35% at worst), and mostly too high, where guessing mid-gap is 26% off. Any that it didn't find in the gap (5) count as at its edge. That passed our mark. The tests of the method as it's run here weren't blind: the calculation, and our rules for which values count, were refined after results on those cases had been seen, though nothing was fitted to them. Formation energies were checked only for 8 interstitial 3d metals in Si, and were 0.43 eV (16%) from measured ones on average, and mostly too low.", "formation_energies": "They are VASP's, all lowered by 0.11 eV, which is our DFT code's difference from it on single points at a charge of +2, each with its own elements. That is because VASP's PAW files here are lighter."}, "values": {"host_band_gap_in_HSE06_eV": 2.27, "stable_charges": [4, 2, 0], "further_charges_may_be_stable": true, "transition_levels": [{"charges": "+4/+2", "above_valence_band_eV": 0.1, "below_conduction_band_eV": 2.17}, {"charges": "+2/0", "above_valence_band_eV": 1.42, "below_conduction_band_eV": 0.85}], "formation_energy_with_fermi_level_at_valence_band_top_eV": {"+4": -0.93, "+3": -0.42, "+2": -0.72, "+1": 0.96, "0": 2.12}, "formation_energy_with_fermi_level_in_mid_gap_eV": 1.55, "growth_for_these_energies": {"chemical_potentials_from_elements_at_0_K_eV": {"Pt": -0.44}, "in_equilibrium_with": ["solid TaPt₃ from the Materials Project", "solid Ta₃N₄ (structure from our own calculations)"]}, "capture_of_a_carrier": {"charge_before": 0, "captures": "hole", "zero_phonon_line_eV": 1.16, "relaxation_energy_eV": 0.56, "mean_phonon_energy_meV": 50, "huang_rhys_factor": 11.1, "classical_barrier_to_nonradiative_capture_eV": 0.16, "emission_peak_if_radiative_eV": 0.61, "emission_width_at_300_K_eV": 0.45}}, "bader_charges": {"method": "Bader's partition of r²SCAN's density in our DFT code, on VASP's structures and spins, in units of e. They are usually much smaller than formal charges.", "by_the_cell's_charge": {"+4": {"guest": 0.99, "nearest_neighbours": [{"element": "N", "count": 5, "mean_charge": -1.44, "in_the_perfect_crystal": -1.58}]}, "+2": {"guest": 0.45, "nearest_neighbours": [{"element": "N", "count": 4, "mean_charge": -1.48, "in_the_perfect_crystal": -1.62}]}, "0": {"guest": -0.17, "nearest_neighbours": [{"element": "N", "count": 3, "mean_charge": -1.5, "in_the_perfect_crystal": -1.59}]}}}, "second_code": {"method": "Our DFT code repeated the stable states in r²SCAN as single points on VASP's structures and spins, with its own PAW files and its own energies of the elements. It then searched each for a lower electronic state, with the spin free and the atoms held. The structures, the band edges, any change in a larger supercell and any hydrogen-like estimate are taken from the first calculation, so those aren't checked.", "levels_above_valence_band": {"(+4/+2)": {"VASP_eV": 0.1, "dft_eV": 0.12, "difference_as_percent_of_the_gap": 0.7}, "(+2/0)": {"VASP_eV": 1.42, "dft_eV": 1.45, "difference_as_percent_of_the_gap": 1.1}}, "formation_energy_from_the_elements_in_mid_gap": {"VASP_eV": 1.22, "dft_eV": 1.11, "difference_as_percent": -8.9}, "search_by_charge": {"+4": "It found no state more than 0.05 eV lower.", "+2": "It found no state more than 0.05 eV lower.", "0": "It found no state more than 0.05 eV lower."}}, "g0w0": {"method": "Our DFT code ran G₀W₀ from r²SCAN, without spin–orbit coupling, on the host's own cell, with a k-mesh of 4×4×2, and on the defect's closed shells, with the supercell's 80 sites and one k-point. A closed shell's quasiparticle gives the level with the atoms held, and our own code corrects that for the cell's size, taking its charge as a point. VASP's energy of the relaxation that follows is added where an electron leaves, and subtracted where one arrives. A level that takes several electrons at once is the mean of its steps. These levels weren't converged in the cell's size or checked against measurements, and a d or f level can depend strongly on the functional from which G₀W₀ starts.", "host's_gap_eV": 2.08, "levels": {"(+2/0)": {"r²SCAN's_level_as_percent_of_HSE06's_gap": 63, "G₀W₀'s_level_above_its_valence_band_eV": 1.27, "as_percent_of_its_gap": 61, "steps": [{"from_charge": 2, "to_charge": 1, "G₀W₀'s_level_with_the_atoms_held_eV": 2.11, "r²SCAN's_relaxation_energy_eV": 0.69, "change_in_a_larger_supercell_eV": 0.14}, {"from_charge": 0, "to_charge": 1, "G₀W₀'s_level_with_the_atoms_held_eV": 0.4, "r²SCAN's_relaxation_energy_eV": 0.56, "change_in_a_larger_supercell_eV": 0.03}]}}}}, "HSE06": {"method": {"name": "HSE06 supercell at one k-point, with the atoms relaxed from where r²SCAN left them after a search in PBEsol, and corrected for its size, with r²SCAN's changes of energy in a larger supercell of 160 atoms", "program": "Our DFT code, after the semilocal runs in VASP 6.6.1, with our own scripts for the search, the relaxations and the size correction", "known_error": "As it's run here, against 9 measured levels of interstitials (all in Si or Ge), this method was 0.13 eV off on average, or 12% of the gap (28% at worst), where guessing mid-gap is 26% off. Any that it didn't find in the gap (2) count as at its edge. That missed our pass mark, since it lacked over a fifth of the levels. It gave no value for 1 more. As it's run here, against 33 measured levels of 4d and 5d metals on a site (21 in Si or Ge), this method was 0.12 eV off on average, or 10% of the gap (32% at worst), and mostly too high, where guessing mid-gap is 26% off. Any that it didn't find in the gap (6) count as at its edge. That passed our mark. The tests of the method as it's run here weren't blind: the calculation, and our rules for which values count, were refined after results on those cases had been seen, though nothing was fitted to them."}, "values": {"host_band_gap_eV": 2.27, "stable_charges": [4, 2, 0], "further_charges_may_be_stable": true, "transition_levels": [{"charges": "+4/+2", "above_valence_band_eV": 0.04, "below_conduction_band_eV": 2.23}, {"charges": "+2/0", "above_valence_band_eV": 1.51, "below_conduction_band_eV": 0.76}]}}, "DD-RSH-CAM": {"method": {"name": "DD-RSH-CAM supercell at one k-point, with the atoms relaxed from where r²SCAN left them after a search in PBEsol, and corrected for its size, with r²SCAN's changes of energy in a larger supercell of 160 atoms", "program": "Our DFT code, after the semilocal runs in VASP 6.6.1, with our own scripts for the search, the relaxations and the size correction", "known_error": "As it's run here, against 9 measured levels of interstitials (all in Si or Ge), this method was 0.23 eV off on average, or 20% of the gap (54% at worst), and mostly too high, where guessing mid-gap is 26% off. Any that it didn't find in the gap (2) count as at its edge. That missed our pass mark, since it lacked over a fifth of the levels. It gave no value for 1 more. As it's run here, against 31 measured levels of 4d and 5d metals on a site (21 in Si or Ge), this method was 0.17 eV off on average, or 13% of the gap (32% at worst), and mostly too high, where guessing mid-gap is 25% off. Any that it didn't find in the gap (6) count as at its edge. That passed our mark. It gave no value for 2 more. The tests of the method as it's run here weren't blind: the calculation, and our rules for which values count, were refined after results on those cases had been seen, though nothing was fitted to them."}, "values": {"host_band_gap_eV": 2.31, "stable_charges": [4, 2, 0], "further_charges_may_be_stable": true, "transition_levels": [{"charges": "+4/+2", "above_valence_band_eV": 0.06, "below_conduction_band_eV": 2.25}, {"charges": "+2/0", "above_valence_band_eV": 1.54, "below_conduction_band_eV": 0.77}]}}}, "agreement": "The functionals r²SCAN, HSE06 and DD-RSH-CAM agree that this defect can turn positive (a donor level), and that it is stable at a charge of +4, +2 and 0. A level counts here however deep it is, and needn't dope the crystal. Further charges may be stable in each. Of the levels that can be compared, (+2/0) differs most: r²SCAN, HSE06 and DD-RSH-CAM put it 63%, 67% and 67% of the way up their gaps, and differ by 4% of the gap. These results aren't independent: the hybrids start from r²SCAN's structures and spins, or from each other's, and try no other charge, and r²SCAN takes HSE06's band edges.", "formation_energy_from_the_elements_in_mid_gap": {"about": "The guest comes from its element at 0 K, and any atom that it replaces returns to its own, so no compound limits their chemical potentials. The Fermi level is in the middle of HSE06's gap, and each method has its own lowest charge there. The elements have r²SCAN's structures and magnetic orders in each method, but for weak moments and moves worth under 0.05 eV, and any change that r²SCAN found in a larger supercell is added in each. Unless it's noted otherwise, the r²SCAN and rev-vdW-DF2 values are VASP's, shifted by our DFT code's difference from it on single points in r²SCAN. The HSE06 value comes from the same code and supercells as its levels, with no dispersion forces. The rev-vdW-DF2 value comes from single points in VASP on r²SCAN's structures and spins, at each charge within 0.5 eV of the lowest in r²SCAN. HSE06's and rev-vdW-DF2's formation energies haven't been checked against measurements. HSE06's value rests on elemental Pt, and a hybrid is poorly suited to a metal with partly filled d bands.", "r²SCAN": {"program": "VASP, shifted towards our DFT code", "charge": 2, "energy_eV": 1.11}, "HSE06": {"program": "our DFT code", "charge": 2, "energy_eV": 0.72, "by_charge_with_fermi_level_at_valence_band_top_eV": {"+4": -1.63, "+2": -1.55, "0": 1.48}}, "rev-vdW-DF2": {"program": "VASP, shifted towards our DFT code", "charge": 2, "energy_eV": 1.13}, "agreement": {"on_the_sign": "they agree", "spread_eV": 0.41, "spread_as_percent_of_the_mean_size": 42}}, "explaining_quantities": {"about": "These are for the first supercell, and the charges that came out stable, except those whose energy is only an estimate. Each functional relaxes from the last one's structure, and stops once it's predicted to gain under 8 meV more (16 in r²SCAN, after its first step), so distances may be a few hundredths of an Å off its own minimum, or still the last one's. One k-point can split bonds that should be equal, by as much as 6% for a soft centre in a narrow gap, and so a splitting of that size doesn't show a real distortion. A guest's move off its site may be false too. Orbitals are Kohn–Sham ones at the supercell's one k-point, which misses the band edges, and count from that functional's own valence-band top with no correction for the cell's charge, so they aren't transition levels. The nearest atoms needn't all be bonded.", "host_band_edges_on_r²SCAN's_structure_with_the_mean_potentials_aligned": {"r²SCAN": {"valence_band_top_eV": 0.0, "conduction_band_bottom_eV": 1.58}, "HSE06": {"valence_band_top_eV": -0.42, "conduction_band_bottom_eV": 1.85}}, "host_static_permittivity_in_r²SCAN_principal_values": [33.6, 38.1, 57.0], "r²SCAN": {"moments_and_shares": "within VASP's atomic spheres", "by_charge": {"+4": {"nearest_atoms_Å": {"N": [2.1, 2.13, 2.13, 2.14, 2.14]}, "largest_move_of_a_host_atom_Å": 0.26, "the_cell's_moment_μB": 0, "highest_filled_orbital": {"eV": -0.28, "percent_on_the_guest": 2}, "lowest_empty_orbital": {"eV": 0.5, "percent_on_the_guest": 42}}, "+2": {"nearest_atoms_Å": {"N": [2.12, 2.12, 2.14, 2.2]}, "largest_move_of_a_host_atom_Å": 0.39, "the_cell's_moment_μB": 0, "highest_filled_orbital": {"eV": -0.2, "percent_on_the_guest": 9}, "lowest_empty_orbital": {"eV": 1.74, "percent_on_the_guest": 30}}, "0": {"nearest_atoms_Å": {"N": [2.1, 2.1, 2.42], "Ta": [2.77]}, "largest_move_of_a_host_atom_Å": 0.28, "the_cell's_moment_μB": 0, "highest_filled_orbital": {"eV": 0.41, "percent_on_the_guest": 42}, "lowest_empty_orbital": {"eV": 2.03, "percent_on_the_guest": 4}}}}, "HSE06": {"moments_and_shares": "Hirshfeld's and Voronoi's, in our DFT code", "by_charge": {"+4": {"nearest_atoms_Å": {"N": [2.05, 2.11, 2.11, 2.12, 2.13]}, "largest_move_of_a_host_atom_Å": 0.28, "the_cell's_moment_μB": 0, "highest_filled_orbital": {"eV": -0.3, "percent_on_the_guest": 1}, "lowest_empty_orbital": {"eV": 1.3, "percent_on_the_guest": 34}}, "+2": {"nearest_atoms_Å": {"N": [2.1, 2.11, 2.13, 2.19]}, "largest_move_of_a_host_atom_Å": 0.41, "the_cell's_moment_μB": 0, "highest_filled_orbital": {"eV": -0.23, "percent_on_the_guest": 5}, "lowest_empty_orbital": {"eV": 2.55, "percent_on_the_guest": 18}}, "0": {"nearest_atoms_Å": {"N": [2.09, 2.09, 2.41], "Ta": [2.75]}, "largest_move_of_a_host_atom_Å": 0.28, "the_cell's_moment_μB": 0, "highest_filled_orbital": {"eV": 0.49, "percent_on_the_guest": 35}, "lowest_empty_orbital": {"eV": 2.72, "percent_on_the_guest": 5}}}}, "DD-RSH-CAM": {"moments_and_shares": "Hirshfeld's and Voronoi's, in our DFT code", "by_charge": {"+4": {"nearest_atoms_Å": {"N": [2.06, 2.12, 2.12, 2.13, 2.13]}, "largest_move_of_a_host_atom_Å": 0.27, "the_cell's_moment_μB": 0, "highest_filled_orbital": {"eV": -0.3, "percent_on_the_guest": 1}, "lowest_empty_orbital": {"eV": 1.38, "percent_on_the_guest": 32}}, "+2": {"nearest_atoms_Å": {"N": [2.11, 2.11, 2.13, 2.2]}, "largest_move_of_a_host_atom_Å": 0.4, "the_cell's_moment_μB": 0, "highest_filled_orbital": {"eV": -0.24, "percent_on_the_guest": 4}, "lowest_empty_orbital": {"eV": 2.6, "percent_on_the_guest": 17}}, "0": {"nearest_atoms_Å": {"N": [2.09, 2.1, 2.42], "Ta": [2.75]}, "largest_move_of_a_host_atom_Å": 0.27, "the_cell's_moment_μB": 0, "highest_filled_orbital": {"eV": 0.5, "percent_on_the_guest": 34}, "lowest_empty_orbital": {"eV": 2.78, "percent_on_the_guest": 4}}}}}, "structure": {"host": {"relaxed_in": "r²SCAN", "relaxed_by": "our DFT code", "cell": {"a": 3.872, "b": 10.262, "c": 10.298}, "sites": [["Ta", "4c", 0, 0.1966, 0.25], ["Ta", "8f", 0, 0.1334, 0.56], ["N", "4c", 0, 0.763, 0.25], ["N", "8f", 0, 0.047, 0.1187], ["N", "8f", 0, 0.3079, 0.0741]], "starting_structure": "a measured one from the Crystallography Open Database"}, "defect_in_r²SCAN": {"supercell_vectors_Å": [[0.0, -10.262, 0.0], [0.0, 0.0, 10.298], [-9.681, -5.131, 0.0]], "the_16_nearest_atoms_from_the_guest_by_charge_Å": {"+4": [["N", 0.0, 2.1, -0.03], ["N", -1.68, 0.11, 1.3], ["N", 1.69, 0.11, 1.29], ["N", -1.69, 0.1, -1.31], ["N", 1.7, 0.1, -1.3], ["Ta", 2.09, 1.77, -0.02], ["Ta", -2.09, 1.78, -0.01], ["N", 0.0, -2.39, 1.8], ["N", 0.01, -2.41, -1.83], ["Ta", -1.93, -1.8, 1.97], ["Ta", -1.92, -1.79, -1.98], ["Ta", 1.93, -1.8, 1.97], ["Ta", 1.93, -1.79, -1.99], ["N", -1.91, -2.81, -0.01], ["N", 1.91, -2.82, -0.01], ["Ta", 0.0, -3.57, 0.0]], "+2": [["N", 2.11, 0.11, -0.22], ["N", -2.11, 0.11, -0.22], ["N", 0.01, -2.04, -0.66], ["N", 0.0, 1.99, 0.94], ["Ta", -2.0, -1.77, -0.89], ["Ta", 2.02, -1.77, -0.91], ["N", 0.0, 1.71, -2.29], ["Ta", 2.02, 1.68, 1.13], ["Ta", -2.02, 1.69, 1.14], ["Ta", -1.94, 1.04, -2.14], ["Ta", 1.94, 1.05, -2.15], ["N", -1.99, 0.14, 2.46], ["N", 2.01, 0.14, 2.46], ["N", -1.93, -0.81, -2.71], ["N", 1.95, -0.81, -2.72], ["N", -1.92, 2.81, -0.7]], "0": [["N", -2.09, 0.11, -0.08], ["N", 2.1, 0.11, -0.09], ["N", 0.01, -2.34, -0.62], ["Ta", -1.97, -1.8, -0.75], ["Ta", 1.99, -1.8, -0.76], ["N", 0.01, 1.7, -2.21], ["Ta", -1.89, 1.72, 1.27], ["Ta", 1.89, 1.72, 1.26], ["Ta", -1.89, 1.02, -1.97], ["Ta", 1.9, 1.02, -1.98], ["N", 0.01, 2.63, 1.29], ["N", -1.89, 0.17, 2.59], ["N", 1.92, 0.16, 2.58], ["N", -1.92, -0.84, -2.58], ["N", 1.93, -0.84, -2.58], ["N", -1.9, 2.79, -0.59]]}}}, "notes": {"on all the methods": ["Charges from +4 to 0 were calculated, in a supercell of 80 atoms whose images lie 10.3 Å apart. There, at one mean-value k-point, away from Γ, VASP relaxed 160 defect structures with PBEsol, and then, with r²SCAN, the best at each charge that the defect held. A relaxation stops, often at its first step in the second functional, once it is predicted to gain under 4 meV more in the first or 8 meV in the second (16 after its first step), and that gain is counted. One that runs out of steps may have up to 50 meV left. The size correction (after Kumagai and Oba) uses a static permittivity of 34 to 57 by axis. Of the structures in PBEsol, 120 began from random places, at charges of +4, +3, +2, +1 and 0, and eight of these came to no usable end. An earlier best structure at each such charge was also relaxed further in PBEsol, towards a tolerance of 0.2 meV. Where PBEsol left other forms near the best there, the lowest few were relaxed in r²SCAN too. Last, seven in PBEsol began from the best structure of a nearby charge. That stage, with its finds carried to nearby charges, lowered the first supercell's own state by 0.08 eV at +3. Since the first supercell's size can decide between close structures, one more of them, at a charge of +4, was relaxed in r²SCAN in a larger one too. No clearly lower state came of that.", "Only its likeliest places and some random ones were calculated, so a lower one may have been missed.", "A guest that takes a host atom's site, and leaves that atom between the others, can count as this defect too, but the search often misses such forms. The values aren't compared with those of the two as separate defects, which may cost less.", "Only the nearest neighbours are listed, so longer bonds may be left out.", "Every value leaves out spin–orbit coupling, which in r²SCAN hardly changes the host's gap. It is strong in the 5d shell of Pt, so any level or spin that involves that shell is less sure.", "The host was relaxed with its symmetry kept. On a coarser k-mesh that both codes took, VASP's gap with the supercell's PAW files differs from our DFT code's in HSE06 by −0.074 eV (−3.2%), and in DD-RSH-CAM by −0.147 eV (−6.4%). The conduction-band bottom is set by our DFT code's gap, so depths below it from VASP's cells would change by as much against VASP's own.", "DD-RSH-CAM's share of exact exchange comes from the electronic permittivity in r²SCAN, and wasn't made self-consistent. Fitted to the screening in the random-phase approximation on r²SCAN's bands, its inverse range is 1.43 Å⁻¹.", "The search can still miss a lower structure. In 91 settled defects of a random sample, twelve further random starting structures at each charge that they held lowered the least energy at some Fermi level by over 0.1 eV in 11, in r²SCAN's first supercell. The median of those falls was 0.4 eV (17% of the gap), and the largest 1.9 eV. Counting unstable charges too, 27 of 424 states fell by over 0.1 eV. This record's search had one more round than was tested there, and how often that still misses a structure wasn't measured.", "At a charge of +3, the search's last stage replaced its earlier state, for a gain of under 0.5 eV. That earlier state could still be the lower in a larger supercell or a hybrid.", "To scale any error here, 0.1 eV is 4.4% of this crystal's gap in HSE06. The tests and other runs of ours that the methods' notes cite mostly used earlier builds of the programs."], "on r²SCAN": ["Aligned by the mean electrostatic potential, HSE06's valence-band top lies 0.42 eV below r²SCAN's, and its conduction-band bottom 0.26 eV above r²SCAN's, whose gap is 1.58 eV with the supercell's settings. Unless it is said below, a deep level stays put while those edges move, so its depth changes by that edge's shift.", "With r²SCAN, VASP also relaxed the states that are stable or nearly so in a larger supercell, of 160 atoms whose images lie 12.9 Å apart, and corrected them likewise. That changed their energies by −0.04 eV at +4, −0.10 eV at +3, −0.14 eV at +2, 0.00 eV at +1 and +0.03 eV at 0. The results include those changes, while the structures and the relaxation that follows a capture are the first cell's. Any other charge takes the change of the nearest one that was repeated. Counting from the valence-band top, the first cell alone gave (+4/+2) at 0.16 eV; (+2/0) at 1.33 eV. A still larger cell might move the formation energy by up to as much again, either way.", "The level (+4/+2) takes more than one electron at once (negative U), and there the charge +3 lies 0.41 eV higher. The level (+2/0) takes more than one electron at once (negative U), and there the charge +1 lies 0.26 eV higher.", "At a charge of +4, it has 5 N at 2.10 to 2.14 Å. At a charge of +2, it has 4 N at 2.12 to 2.20 Å. At a charge of 0, it has 3 N at 2.10 to 2.42 Å.", "By these energies the crystal can't form from N₂ at 1000 K and 1 bar (−1.03 eV for N), so the growth that needs the least of that gas is taken, whether or not it is the best. From its element at 0 K, whatever else that would form, it costs 0.44 eV less.", "At a charge of 0 the defect can capture a hole from the valence-band top, which frees 1.16 eV. The atoms then move, by 2.1 amu^½ Å in mass-weighted distance, and give 0.56 eV to phonons, so the emission peaks at 0.61 eV. Of that relaxation, 0.15 eV is the correction for the cell's size, mostly for the ions' polarisation beyond it. The motion and its forces are only those within the cell. By the forces that set off that motion, the phonons' mean energy is 50 meV, and so the Huang–Rhys factor is 11. That makes the band 0.39 eV wide at half its height in the cold, and 0.45 eV at 300 K. The two states' parabolas cross 0.16 eV up, which is the classical barrier to capture without light. Any error in HSE06's gap passes into these energies. This capture is at the level (+1/0), 1.16 eV above the valence-band top and 1.11 eV below the conduction-band bottom. That isn't among the levels above, since the state at a charge of +1 misses being stable by 0.26 eV where it comes nearest. In that state, with one unpaired electron and 49% of the atoms' spin on one Pt, it has 3 N at 2.11 to 2.26 Å. Stiff modes rule the phonons' mean energy, so the Huang–Rhys factor is a lower bound. This isn't the light of a transition within Pt's own d or f shells, which wasn't calculated. In our tests of an earlier version of this method in GaN, emission peaks were 0.15 to 0.9 eV too low, or 4 to 26% of its gap.", "Where Pt has a partly filled d or f shell, its levels are less sure, since r²SCAN misplaces such a shell. No run was made at a negative charge, since the search stops where PBEsol shows no level of the defect's own for more electrons, so such a state isn't ruled out. That near the valence-band top, and at so high a charge, (+4/+2) may not lie in the gap at all, given the error of the correction for the cell's size. No sure result came of the search for a distortion that traps an electron at a charge of +4, so a lower state at a charge of +3 may have been missed.", "These further numbers aren't settled. At a charge of +3 the search for a trapped electron found one that is bound by 1.77 eV, but its level reached the gap's other edge, where this method can't follow it. The distortion that traps the electron costs 0.36 eV, so that its light would peak at 0.14 eV.", "With the Fermi level less than 0.36 eV above the valence-band top its energy is below zero, so it would form until it had pushed the Fermi level back.", "The level (+4/+2) lies inside r²SCAN's own valence band, and would leave the gap if it moved with that edge to HSE06's.", "The chemical potentials rest on energies at 0 K in r²SCAN, by our DFT code, of the elements, the host and any competing phases, each relaxed within its symmetry and searched for lower magnetic states in small cells. Those phases were picked from lists of known and predicted crystals by earlier calculations and learned potentials' estimates, so one may have been missed. Unmeasured cells that seem to be only the host with a little of the guest weren't counted.", "The potentials depend on a compound of which our lists have no measured structure. If it isn't really so stable, the defect would usually cost less."], "on HSE06": ["Our DFT code then relaxed the perfect cell and five of the defect's structures in HSE06, on the same lattice. The perfect cell's atoms moved by up to 0.01 Å, which gained 0.03 eV, and the defect's structures were given the same moves beforehand. The valence-band top and the gap of 2.27 eV are HSE06's by our DFT code for the crystal's own cell, whose atoms were relaxed likewise, but on a k-mesh and with its symmetry kept. That hardly changed the gap.", "At each structure's end our DFT code searched for a lower electronic state, with the net spin free. The atoms were held in that search, so it can miss a state that is lower only once they have moved. For the states that count it found none more than 0.03 eV lower.", "With r²SCAN, VASP also relaxed the states that are stable or nearly so in a larger supercell, of 160 atoms whose images lie 12.9 Å apart, and corrected them likewise. That changed their energies by −0.04 eV at +4, −0.10 eV at +3, −0.14 eV at +2, 0.00 eV at +1 and +0.03 eV at 0. HSE06 wasn't run in that cell, and its energies at those charges are given the same changes. Any other charge takes the change of the nearest one that was repeated.", "As the Fermi level rises through the gap, the defect's charge goes from +4 to +2, then 0. (+4/+2) lies 0.04 eV above the valence-band top and 2.23 eV below the conduction-band bottom. It takes more than one electron at once (negative U), and there the charge +3 lies 0.15 eV higher. (+2/0) lies 1.51 eV above the valence-band top and 0.76 eV below the conduction-band bottom. It takes more than one electron at once (negative U), and there the charge +1 lies 0.30 eV higher. No negative state was found to be stable in the gap.", "Counting from the valence-band top, the study from r²SCAN's energies, in the same gap, has (+4/+2) at 0.11 eV; (+2/0) at 1.42 eV.", "At a charge of +4, it has 5 N at 2.05 to 2.13 Å. At a charge of +2, it has 4 N at 2.10 to 2.19 Å. At a charge of 0, it has 3 N at 2.09 to 2.41 Å.", "The defect's own relaxation in HSE06 gained 0.04 eV at +4, 0.10 eV at +3, 0.01 eV at +2, 0.01 eV at +1 and 0.01 eV at 0.", "The following capture's numbers are only for information, and aren't settled, since one of its two states isn't counted as stable. At a charge of 0 the defect can capture a hole from the valence-band top, which frees 1.22 eV. The atoms then move, by 2.2 amu^½ Å in mass-weighted distance, and give 0.66 eV to phonons, so the emission peaks at 0.55 eV. Of that relaxation, 0.16 eV is the correction for the cell's size, mostly for the ions' polarisation beyond it. The motion and its forces are only those within the cell. By the forces that set off that motion, the phonons' mean energy is 53 meV, and so the Huang–Rhys factor is 12. That makes the band 0.44 eV wide at half its height in the cold, and 0.50 eV at 300 K. The two states' parabolas cross 0.11 eV up, which is the classical barrier to capture without light. Any error in HSE06's gap passes into these energies. This capture is at the level (+1/0), 1.22 eV above the valence-band top and 1.06 eV below the conduction-band bottom. That isn't among the levels above, since the state at a charge of +1 misses being stable by 0.30 eV where it comes nearest. In that state, with one unpaired electron and 46% of the atoms' spin on one Pt, it has 3 N at 2.11 to 2.25 Å.", "Where Pt has a partly filled d or f shell, its levels are less sure, since its starting structures and spins come from semilocal functionals, and a hybrid too can misplace such a shell. No run was made at a negative charge, since the search stops where PBEsol shows no level of the defect's own for more electrons, so such a state isn't ruled out. That near the valence-band top, and at so high a charge, (+4/+2) may not lie in the gap at all, given the error of the correction for the cell's size. No sure result came of the search for a distortion that traps an electron at a charge of +4, so a lower state at a charge of +3 may have been missed."], "on DD-RSH-CAM": ["Our DFT code then relaxed the perfect cell and five of the defect's structures in DD-RSH-CAM, on the same lattice. The perfect cell's atoms moved by up to 0.01 Å, which gained 0.04 eV, and the defect's structures were given the same moves beforehand. The valence-band top and the gap of 2.31 eV are DD-RSH-CAM's by our DFT code for the crystal's own cell, whose atoms were relaxed likewise, but on a k-mesh and with its symmetry kept. That widened the gap by 0.01 eV. DD-RSH-CAM's share of exact exchange falls from 100% at short range to 11% at long range, which is the inverse of the crystal's electronic permittivity, and is half way between at 0.3 Å. Where a band edge is made of d levels whose shell isn't full, DD-RSH-CAM's gap can be far too wide: by 1 to 3 eV in the monoxides from MnO to NiO (Liu et al., 2020, J. Phys.: Condens. Matter 32, 015502). In our tests it is 0.7 eV too wide in TiO₂, whose shell is empty, and in LiCoO₂, whose cobalt has no moment, it is 6.5 eV where HSE06 gives 4.2.", "At each structure's end our DFT code searched for a lower electronic state, with the net spin free. The atoms were held in that search, so it can miss a state that is lower only once they have moved. For the states that count it found none more than 0.03 eV lower.", "With r²SCAN, VASP also relaxed the states that are stable or nearly so in a larger supercell, of 160 atoms whose images lie 12.9 Å apart, and corrected them likewise. That changed their energies by −0.04 eV at +4, −0.10 eV at +3, −0.14 eV at +2, 0.00 eV at +1 and +0.03 eV at 0. DD-RSH-CAM wasn't run in that cell, and its energies at those charges are given the same changes. Any other charge takes the change of the nearest one that was repeated.", "As the Fermi level rises through the gap, the defect's charge goes from +4 to +2, then 0. (+4/+2) lies 0.06 eV above the valence-band top and 2.25 eV below the conduction-band bottom. It takes more than one electron at once (negative U), and there the charge +3 lies 0.14 eV higher. (+2/0) lies 1.54 eV above the valence-band top and 0.77 eV below the conduction-band bottom. It takes more than one electron at once (negative U), and there the charge +1 lies 0.26 eV higher. No negative state was found to be stable in the gap.", "Counting from the valence-band top, the study from r²SCAN's energies, in HSE06's gap of 2.3 eV, has (+4/+2) at 0.11 eV; (+2/0) at 1.42 eV. That puts (+4/+2) 2.17 eV and (+2/0) 0.85 eV below HSE06's conduction-band bottom.", "At a charge of +4, it has 5 N at 2.06 to 2.13 Å. At a charge of +2, it has 4 N at 2.11 to 2.20 Å. At a charge of 0, it has 3 N at 2.09 to 2.42 Å.", "The defect's own relaxation in DD-RSH-CAM gained 0.03 eV at +4, 0.09 eV at +3, 0.01 eV at +2, 0.01 eV at +1 and 0.01 eV at 0.", "The following capture's numbers are only for information, and aren't settled, since one of its two states isn't counted as stable. At a charge of 0 the defect can capture a hole from the valence-band top, which frees 1.28 eV. The atoms then move, by 2.2 amu^½ Å in mass-weighted distance, and give 0.65 eV to phonons, so the emission peaks at 0.63 eV. Of that relaxation, 0.16 eV is the correction for the cell's size, mostly for the ions' polarisation beyond it. The motion and its forces are only those within the cell. By the forces that set off that motion, the phonons' mean energy is 53 meV, and so the Huang–Rhys factor is 12. That makes the band 0.44 eV wide at half its height in the cold, and 0.50 eV at 300 K. The two states' parabolas cross 0.15 eV up, which is the classical barrier to capture without light. Any error in DD-RSH-CAM's gap passes into these energies. This capture is at the level (+1/0), 1.28 eV above the valence-band top and 1.03 eV below the conduction-band bottom. That isn't among the levels above, since the state at a charge of +1 misses being stable by 0.26 eV where it comes nearest. In that state, with one unpaired electron and 47% of the atoms' spin on one Pt, it has 3 N at 2.11 to 2.26 Å.", "Where Pt has a partly filled d or f shell, its levels are less sure, since its starting structures and spins come from semilocal functionals, and a hybrid too can misplace such a shell. No run was made at a negative charge, since the search stops where PBEsol shows no level of the defect's own for more electrons, so such a state isn't ruled out. That near the valence-band top, and at so high a charge, (+4/+2) may not lie in the gap at all, given the error of the correction for the cell's size. No sure result came of the search for a distortion that traps an electron at a charge of +4, so a lower state at a charge of +3 may have been missed."]}, "run_times": ["HSE06 single point, with a search for lower states, in our DFT code, 2 runs (80 to 81 atoms): 618 to 741 s each on 8 vCPUs (AMD EPYC).", "HSE06 relaxation, with a search for lower states, in our DFT code, 6 runs (80 to 81 atoms): 414 to 2,933 s each on 8 vCPUs (AMD EPYC, Intel Xeon).", "HSE06 band edges of the host in our DFT code (16 atoms): 33 s on 16 vCPUs (AMD EPYC).", "HSE06 relaxation of the host's own cell in our DFT code (16 atoms): 104 s on 8 vCPUs (AMD EPYC).", "HSE06 band edges of the host in our DFT code (16 atoms): 78 s on 8 vCPUs (AMD EPYC).", "DD-RSH-CAM single point, with a search for lower states, in our DFT code, 2 runs (80 to 81 atoms): 937 to 1,726 s each on 8 vCPUs (AMD EPYC, Intel Xeon).", "DD-RSH-CAM relaxation, with a search for lower states, in our DFT code, 6 runs (80 to 81 atoms): 778 to 7,119 s each on 8 vCPUs (AMD EPYC, Intel Xeon).", "DD-RSH-CAM band edges of the host in our DFT code (16 atoms): 43 s on 16 vCPUs (AMD EPYC).", "DD-RSH-CAM relaxation of the host's own cell in our DFT code (16 atoms): 138 s on 8 vCPUs (AMD EPYC).", "DD-RSH-CAM band edges of the host in our DFT code (16 atoms): 245 s on 8 vCPUs (Intel Xeon).", "HSE06 single point of a reference in our DFT code (1 atoms): 16 s on 8 vCPUs (AMD EPYC).", "r²SCAN single point, with a search for lower states, in our DFT code, 4 runs (80 to 81 atoms): 79 to 374 s each on 8 vCPUs (AMD EPYC, Intel Xeon).", "r²SCAN single point of a reference in our DFT code (1 atoms): 3 s on 8 vCPUs (AMD EPYC).", "G₀W₀ of the host in our DFT code (16 atoms): 41 s on 16 vCPUs (Intel Xeon).", "G₀W₀ of a doped supercell in our DFT code, 2 runs (81 atoms): 122 to 126 s each on 16 vCPUs (AMD EPYC)."]}